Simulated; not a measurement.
{"formula": "Rb2SrThS4", "space_group": "P2/m", "property": "electric field gradients and quadrupole couplings", "method": {"name": "r²SCAN+rVV10", "program": "dft", "known_error": "In our tests on 74 crystals, 83 quadrupole couplings of various elements lay typically 10% from the measured ones, and within 25% four times in five, though small ones can be far off."}, "notes": ["The gradients are for atoms at rest. Vzz is the tensor's principal value of largest size. A coupling is the size of eQVzz/h, for the isotope's tabulated quadrupole moment Q (Stone, IAEA, INDC(NDS)-0833, 2021). A site's number counts its element's sites in the structure's order.", "Spin–orbit coupling is left out, which can move the gradients at and beside Th. In our tests it moved some heavy elements' by next to nothing, and Bi's in Bi₂Se₃ by over half.", "We haven't compared a gradient at Th with measurement, so the known error doesn't cover it.", "The remaining notes are on the crystal's structure and ground state.", "The gap in r²SCAN+rVV10 is typically 20 to 30% too narrow, by our tests."], "structure": {"cell": {"a": 7.405, "b": 4.277, "c": 7.987, "beta": 107.87}, "sites": [["Rb", "1a", 0, 0, 0], ["Rb", "1e", 0.5, 0.5, 0], ["Sr", "1f", 0, 0.5, 0.5], ["Th", "1g", 0.5, 0, 0.5], ["S", "2m", 0.2556, 0, 0.701], ["S", "2n", 0.2831, 0.5, 0.3007]], "relaxed_in": "r²SCAN+rVV10", "starting_structure": "a calculated one from the Alexandria database"}, "values": {"sites": {"Rb1": {"Vzz_1e21_V_per_m2": -3.89, "asymmetry": 0.42, "Vzz_axis": "at 47° to its shortest bond (to S)", "isotope": "87Rb", "quadrupole_coupling_size_MHz": 12.5, "highest_NQR_line_MHz": 6.45}, "Rb2": {"Vzz_1e21_V_per_m2": -5.78, "asymmetry": 0.38, "Vzz_axis": "at 44° to its shortest bond (to S)", "isotope": "87Rb", "quadrupole_coupling_size_MHz": 18.7, "highest_NQR_line_MHz": 9.55}, "Sr": {"Vzz_1e21_V_per_m2": 3.85, "asymmetry": 0.32, "isotope": "87Sr", "quadrupole_coupling_size_MHz": 28.4, "highest_NQR_line_MHz": 4.69}, "Th": {"Vzz_1e21_V_per_m2": 21.7, "asymmetry": 0.72, "isotope": "229Th", "quadrupole_coupling_size_MHz": 1633, "highest_NQR_line_MHz": 452}, "S1": {"Vzz_1e21_V_per_m2": 0.69, "asymmetry": 0.68, "isotope": "33S", "quadrupole_coupling_size_MHz": 1.15, "highest_NQR_line_MHz": 0.62}, "S2": {"Vzz_1e21_V_per_m2": -1.58, "asymmetry": 0.2, "isotope": "33S", "quadrupole_coupling_size_MHz": 2.66, "highest_NQR_line_MHz": 1.34}}}, "ground_state": {"method": "r²SCAN+rVV10", "program": "dft", "energy_above_hull_meV_per_atom": 1, "magnetic_order": "none"}, "run_times": {"this_property": ["r²SCAN+rVV10 single point with electric field gradients (8 atoms, 168 k-points): 24 s on 4 vCPUs (Intel Xeon)."]}}